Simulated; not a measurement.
{"formula": "Mg3In3Ga2", "space_group": "C2/m", "property": "plasma frequency and Fermi velocity", "method": {"name": "r²SCAN", "program": "The DFT code and BoltzTraP2 26.3.1", "known_error": "In our tests on 28 metals, its plasma frequencies missed the measured ones by 13% in the median and were mostly too high, most of all in the magnets Fe and FeSn, at 1.7 and 2.6 times the measured."}, "notes": ["BoltzTraP2 interpolated the bands from 2342 irreducible k-points. The sums over the Fermi surface are at 300 K, without spin–orbit coupling. The plasma frequency is Drude's, unscreened. All electrons are taken to have one mean free path λ, which isn't calculated. Correlations that make electrons heavier are left out.", "The remaining notes are on the crystal's structure and ground state.", "The crystal's structure is within 0.1 Å of space group Immm."], "values": {"plasma_frequency_eV": 7.33, "rms_fermi_velocity_1e5_m_per_s": 11.2, "resistivity_times_mean_free_path_1e-16_ohm_m2": 10.8, "lowest_plasma_frequency_eV": 6.73, "highest_plasma_frequency_eV": 7.79, "resistivity_times_mean_free_path_along_best_axis_1e-16_ohm_m2": 9.56, "resistivity_times_mean_free_path_along_worst_axis_1e-16_ohm_m2": 12.4}, "structure": {"cell": {"a": 17.858, "b": 4.41, "c": 4.526, "beta": 104.32}, "sites": [["Mg", "2a", 0, 0, 0], ["Mg", "4i", 0.1344, 0, 0.634], ["In", "2d", 0, 0.5, 0.5], ["In", "4i", 0.3692, 0, 0.8705], ["Ga", "4i", 0.2487, 0, 0.2497]], "relaxed_in": "r²SCAN", "starting_structure": "a calculated one from the Alexandria database"}, "ground_state": {"method": "r²SCAN", "program": "dft", "energy_above_hull_meV_per_atom": 81, "magnetic_order": "none"}, "notes_on_the_results": {"notes": ["The plasma frequency is 7.79 eV along c, 7.44 along b and 6.73 normal to the bc plane, with a root mean square of 7.33. On their own k-mesh, these sums have 0.36 states per eV and atom at the Fermi level.", "The resistivity times λ is 9.56 × 10⁻¹⁶ Ω m² along c, 10.6 along b and 12.4 normal to the bc plane, with a harmonic mean of 10.8."]}, "run_times": {"this_property": ["r²SCAN single point with band energies, 7 runs (8 atoms, 243 k-points): from 7 s (bands at 137 k-points) to 28 s (bands at 2,342 k-points) on 16 vCPUs (AMD EPYC), summing to 86 s.", "BoltzTraP2, band interpolation and Boltzmann transport, 4 runs (8 atoms, 7 bands): from 13 s (304 irreducible k-points) to 28 s (2,342 irreducible k-points) on 4 vCPUs (AMD EPYC), summing to 69 s.", "Together these used 28 vCPU-minutes."]}}